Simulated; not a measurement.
{"formula": "CsNdZnSe3", "space_group": "Cmcm", "property": "Bader charges", "method": {"name": "r²SCAN+rVV10, with Bader's analysis of the density", "program": "our DFT code", "known_error": "In our tests on ten compounds of lanthanides with 4f in the core, our DFT code's charge on the lanthanide was 0.03 to 0.08 e higher than VASP's, and no other element's differed by more."}, "notes": ["A Bader charge is not an oxidation state: in a salt it's usually smaller, and in an alloy it also counts how the atoms share the space.", "Our own script averages the atoms' charges, and gives any maximum of the density on a bond between two like atoms of a non-metal or metalloid to those atoms.", "The remaining notes are on the crystal's structure and ground state.", "Nd is calculated as trivalent, with its 4f electrons held in the core, so their moment and levels are left out. Its PAW file is pslibrary's, regenerated with an added f projector that was set by agreement with VASP.", "The gap in r²SCAN+rVV10 is usually too narrow, but the 4f levels that are left out, above all Pr's and Tb's, can really lie inside a wide gap, and make the real one narrower still."], "values": {"mean_charges_e": {"Cs": 0.81, "Nd": 1.89, "Zn": 0.72, "Se": -1.14}, "mean_basin_volumes_Å3": {"Cs": 38.1, "Nd": 19.5, "Zn": 14.7, "Se": 38.2}}, "structure": {"cell": {"a": 4.229, "b": 15.744, "c": 11.227}, "sites": [["Cs", "4c", 0, 0.2597, 0.25], ["Nd", "4a", 0, 0, 0], ["Zn", "4c", 0, 0.5411, 0.25], ["Se", "4c", 0, 0.9457, 0.25], ["Se", "8f", 0, 0.3778, 0.5656]], "relaxed_in": "r²SCAN+rVV10", "starting_structure": "a calculated one from the Open Quantum Materials Database"}, "ground_state": {"method": "r²SCAN+rVV10", "program": "our DFT code", "energy_above_hull_meV_per_atom": 0, "magnetic_order_without_4f_moments": "none"}, "run_times": {"this_property": ["Our DFT code, r²SCAN+rVV10 single point with Bader charges (12 atoms, 120 k-points): 38 s on 4 vCPUs (Intel Xeon)."]}}